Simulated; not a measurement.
{"formula": "Mg3BiN", "space_group": "Pm-3m", "property": "point defect", "of": {"defect": "Bi on N's site"}, "method": {"name": "r²SCAN supercell at one k-point, searched from several starting structures in PBEsol, corrected for its size, and set against HSE06's band edges", "program": "VASP 6.6.1, with our DFT code for the band edges and the permittivity, and pydefect 0.10.1 for the correction"}, "notes": ["N₂ is taken as no richer than at 1000 K and 1 bar, and all else is at 0 K.", "The remaining notes are on the crystal's structure and ground state.", "Without spin–orbit coupling, the gap in r²SCAN of a compound of Pb, Bi or Po can be far wider than the real one, as it is in PbTe and Bi₂Te₃.", "With spin–orbit coupling a gap in r²SCAN is usually too narrow, so it needn't be nearer the real one than the gap without."], "caution": "Some of these results are doubtful; see the notes after them.", "structure": {"cell": {"a": 4.396}, "sites": [["Mg", "3c", 0, 0.5, 0.5], ["Bi", "1a", 0, 0, 0], ["N", "1b", 0.5, 0.5, 0.5]], "relaxed_in": "r²SCAN", "starting_structure": "a calculated one from the Open Quantum Materials Database"}, "values": {"host_band_gap_eV": 1.26, "stable_charges": [1, 0], "transition_levels": [{"charges": "+1/0", "above_valence_band_eV": 0.23, "below_conduction_band_eV": 1.03}], "formation_energy_with_fermi_level_at_valence_band_top_eV": {"+3": 4.52, "+2": 4.04, "+1": 4.01, "0": 4.25}, "formation_energy_with_fermi_level_in_mid_gap_eV": 4.25, "growth_for_these_energies": {"favours_the_defect": "most", "chemical_potentials_from_elements_at_0_K_eV": {"Bi": -0.81, "N": -2.37}, "in_equilibrium_with": ["solid Mg₃Bi₂ from the Materials Project"]}, "opposite_growth": {"chemical_potentials_from_elements_at_0_K_eV": {"Bi": 0.0, "N": -1.43}, "in_equilibrium_with": ["solid Mg₃N₂ from the Materials Project"], "adds_to_formation_energy_eV": 0.12}, "unpaired_electrons": {"+1": 1, "0": 0}, "capture_of_a_carrier": {"charge_before": 1, "captures": "electron", "zero_phonon_line_eV": 1.03, "relaxation_energy_eV": 0.28, "mean_phonon_energy_meV": 32, "huang_rhys_factor": 8.8, "classical_barrier_to_nonradiative_capture_eV": 0.5, "emission_peak_if_radiative_eV": 0.75, "emission_width_at_300_K_eV": 0.3}}, "ground_state": {"method": "r²SCAN", "program": "our DFT code", "energy_above_hull_meV_per_atom": 0, "magnetic_order": "none"}, "notes_on_the_results": {"notes": ["Charges from +4 to −2 were calculated, in a supercell of 50 atoms whose images lie 9.8 Å apart. There, at one mean-value k-point, away from Γ, VASP relaxed 19 defect structures with PBEsol, and then, with r²SCAN, the best at each charge that the defect held. A relaxation stops, often at its first step in the second functional, once it is predicted to gain under 4 meV more in the first or 8 meV in the second, and that gain is counted. One that runs out of steps may have up to 50 meV left. The size correction (after Kumagai and Oba) uses a static permittivity of 27.", "Aligned by the mean electrostatic potential, HSE06's valence-band top lies 0.27 eV below r²SCAN's, and its conduction-band bottom 0.08 eV below r²SCAN's, whose gap is 1.07 eV with the supercell's settings. These values leave out spin–orbit coupling, which narrows the ground state's gap by 0.41 eV. Unless it is said below, a deep level stays put while those edges move, so its depth changes by that edge's shift.", "At a charge of 0, it has 6 Mg at 2.58 Å, where N had 6 Mg at 2.20 Å. At a charge of +1, with one unpaired electron and 70% of the atoms' spin on three Bi, it has 6 Mg at 2.58 to 2.61 Å, where N had 6 Mg at 2.20 Å.", "At a charge of +1 the defect can capture an electron from the conduction-band bottom, which frees 1.03 eV. The atoms then move, by 2.7 amu^½ Å in mass-weighted distance, and give 0.28 eV to phonons, so the emission peaks at 0.75 eV. Of that relaxation, 0.10 eV is the correction for the cell's size, mostly for the ions' polarisation beyond it. The motion and its forces are only those within the cell. By the forces that set off that motion, the phonons' mean energy is 32 meV, and so the Huang–Rhys factor is 8.8. That makes the band 0.22 eV wide at half its height in the cold, and 0.30 eV at 300 K. The two states' parabolas cross 0.50 eV up, which is the classical barrier to capture without light. Any error in HSE06's gap passes into these energies. Stiff modes rule the phonons' mean energy, so the Huang–Rhys factor is a lower bound. In our tests in GaN, this method's emission peaks were 0.15 to 0.9 eV too low.", "With the Fermi level at the valence-band top, the formation energy is 5.30 eV at a charge of +4. By these runs that charge is never stable, and in a larger cell the defect may not keep it.", "At a charge of +3 and +2, where it isn't stable, the last carriers may be the band's own, which only so small a cell holds near the defect. The size correction reaches 1.8 eV, so the energy at a charge of +3 is less sure. The level (+1/0) lies inside r²SCAN's own valence band, and would leave the gap if it moved with that edge to HSE06's. An electron that might trap itself beside it wasn't sought. Only the nearest neighbours are listed, so longer bonds may be left out."], "on_the_method": {"known_error": "This sort of defect wasn't checked systematically, but donors' levels deeper than 0.1 eV were 0.4 eV from measured ones on average, and anion vacancies' 0.6 eV; formation energies were 0.5 eV off for Schottky and Frenkel pairs, nearly all in halides, and a like calculation of neutral oxygen vacancies was 0.8 eV off."}}, "run_times": {"this_property": ["Our DFT code, r²SCAN single point (5 atoms, 108 k-points): 5 s on 4 vCPUs (AMD EPYC).", "Our DFT code, HSE06 single point with band energies (5 atoms, 256 k-points, bands at 3 k-points): 24 s on 16 vCPUs (Intel Xeon).", "Our DFT code, r²SCAN single point with band energies (5 atoms, 256 k-points, bands at 4 k-points): 8 s on 4 vCPUs (Intel Xeon).", "Our DFT code, r²SCAN DFPT Γ-point phonons, permittivity and Born charges with their ground state (5 atoms, 256 k-points, 2,048-point k-mesh for the density and further k-points of its own for the field's response): 2.0 min on 4 vCPUs (Intel Xeon).", "pydefect, finite-size charge corrections, 21 runs: 2 to 3 s each on 4 vCPUs (Intel Xeon), summing to 43 s.", "Its runs, timed or not, include those on the perfect crystal, and any on an element, but not those behind its hull of competing phases."]}}